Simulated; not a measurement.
{"formula": "Ga3AlP4", "space_group": "I-42m", "property": "point defect", "of": {"defect": "interstitial H"}, "method": {"name": "DD-RSH-CAM supercell at one k-point, with the atoms held where r²SCAN left them after a search in PBEsol, and corrected for its size", "program": "VASP 6.6.1, with our DFT code for the band gap and the permittivities, and pydefect 0.10.1 for the correction", "known_error": "Hydrogen's levels were 0.13 eV from measured ones on average in eight semiconductors."}, "notes": ["Charges from +1 to −1 were calculated, in a supercell of 48 atoms whose images lie 10.2 Å apart. There, at one mean-value k-point, away from Γ, VASP relaxed eleven defect structures with PBEsol, and then, with r²SCAN, the best at each charge that the defect held. A relaxation stops, often at its first step in the second functional, once it is predicted to gain under 4 meV more in the first or 8 meV in the second, and that gain is counted. One that runs out of steps may have up to 50 meV left. The size correction (after Kumagai and Oba) uses a static permittivity of 10.9.", "VASP then ran DD-RSH-CAM on four of the defect's structures and on the perfect cell, with the atoms held. Those are the states that were stable in r²SCAN or might become so, and the hybrid hasn't tested any other charge. The valence-band top is the perfect cell's highest level, moved by r²SCAN's step from its k-point to the true top, and the gap of 2.4 eV is DD-RSH-CAM's by our DFT code. DD-RSH-CAM's share of exact exchange falls from 100% at short range to 11% at long range, which is the inverse of the crystal's electronic permittivity, and is half way between at 0.4 Å.", "Only its likeliest places were calculated, so a lower one may have been missed. Only the nearest neighbours are listed, so longer bonds may be left out.", "The remaining notes are on the crystal's structure and ground state.", "The gap in r²SCAN is typically 20 to 30% too narrow, by our tests."], "structure": {"cell": {"a": 5.459, "c": 10.918}, "sites": [["Ga", "2a", 0, 0, 0], ["Ga", "4d", 0, 0.5, 0.25], ["Al", "2b", 0, 0, 0.5], ["P", "8i", 0.2503, 0.2503, 0.375]], "relaxed_in": "r²SCAN", "starting_structure": "a calculated one from the Alexandria database"}, "values": {"host_band_gap_eV": 2.37, "stable_charges": [1, -1], "transition_levels": [{"charges": "+1/-1", "above_valence_band_eV": 1.36, "below_conduction_band_eV": 1.0}]}, "ground_state": {"method": "r²SCAN", "program": "our DFT code", "energy_above_hull_meV_per_atom": 3, "magnetic_order": "none"}, "notes_on_the_results": {"notes": ["As the Fermi level rises through the gap, the defect's charge goes from +1 to −1. (+1/−1) lies 1.36 eV above the valence-band top and 1.00 eV below the conduction-band bottom. It takes more than one electron at once (negative U), and there the charge 0 lies 0.57 eV higher.", "Counting from the valence-band top, the study from r²SCAN's energies, in HSE06's gap of 2.3 eV, has (+1/−1) at 1.26 eV. That puts (+1/−1) 1.02 eV below HSE06's conduction-band bottom.", "At a charge of +1, it has 1 P at 1.40 Å. At a charge of −1, it has 1 Al at 1.70 Å."]}, "run_times": {"this_property": ["Our DFT code, r²SCAN DFPT permittivity and Born charges with their ground state (8 atoms, 5×5×5 k-mesh, further k-points of its own for the field's response): 18 s on 16 vCPUs (Intel Xeon).", "Our DFT code, RPA@r²SCAN dielectric matrix at one q-point with its ground state (8 atoms, 4 k-points, 679 empty bands, 150 eV screening cutoff): 6 s on 16 vCPUs (AMD EPYC).", "Our DFT code, DD-RSH-CAM single point (8 atoms, 75 k-points): 15 s on 16 vCPUs (AMD EPYC).", "Our DFT code, DD-RSH-CAM's screened stand-in single point with band energies (8 atoms, 75 k-points, bands at 3 k-points): 38 s on 16 vCPUs (AMD EPYC).", "Our DFT code, r²SCAN single point (8 atoms, 75 k-points): 3 s on 4 vCPUs (AMD EPYC 9R45).", "Our DFT code, HSE06 single point with band energies (8 atoms, 75 k-points, bands at 3 k-points): 34 s on 16 vCPUs (AMD EPYC).", "Our DFT code, r²SCAN single point with band energies (8 atoms, 147 k-points, bands at 4 k-points): 13 s on 4 vCPUs (Intel Xeon Platinum 8259CL).", "Our DFT code, r²SCAN DFPT Γ-point phonons, permittivity and Born charges with their ground state (8 atoms, 5×5×5 k-mesh, further k-points of its own for the field's response): 97 s on 4 vCPUs (Intel Xeon Platinum 8259CL).", "pydefect, finite-size charge corrections, 17 runs: 2 to 5 s each on 4 vCPUs (AMD EPYC), summing to 51 s.", "Its runs, timed or not, include those on the perfect crystal, and the semilocal search for the defect's structures."]}}